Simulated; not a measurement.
{"formula": "ZrPd4Pt3", "space_group": "Immm", "property": "relaxed structure and formation energy", "method": {"name": "r²SCAN", "program": "our DFT code", "known_error": "On alloys and other crystals with few anions or none in our tests, it missed measured formation enthalpies by 0.05 eV per atom and volumes by 1.5% on average. Its competing phases and elements may have used one too. Put on one zero, their energies agreed within 0.13 meV per atom in nine of ten, but about one magnetic run in fifty ended in another state."}, "notes": ["A learned potential took the relaxation's first steps, and DFT finished it. No distortion of lower symmetry was looked for, except any that an order of spins or orbitals brings, so the crystal may be unstable against one.", "The values with spin–orbit coupling rest on a further run, with no atom moved. All the others leave it out. In our tests on six compounds, our DFT code and VASP differed by 0.01 eV per atom on average in the coupling's effect on the formation energy.", "The hull is built from a list of measured and predicted phases of these elements, in the same method. Most of those were relaxed by a learned potential and then loosely by DFT, which in a few left the potential's cell as it was.", "In our tests the cohesive energies of 22 transition metals missed by 0.4 eV per atom on average, and a compound carries its elements' errors in proportion.", "The states at the Fermi level are averaged over about 0.1 eV.", "A label such as Pd1 counts that element's sites, in the structure's order.", "The formation energy is relative to ω-Zr (lower in r²SCAN than its usual form), fcc Pd (ferromagnetic in r²SCAN, unlike the real metal; the moments lower that metal by about 10 meV per Pd atom) and fcc Pt.", "Our list of phases has no other structure of this formula, so none was compared."], "structure": {"cell": {"a": 3.943, "b": 4.03, "c": 15.748}, "sites": [["Zr", "2a", 0, 0, 0], ["Pd", "4i", 0, 0, 0.2528], ["Pd", "4j", 0.5, 0, 0.1256], ["Pt", "2c", 0.5, 0.5, 0], ["Pt", "4j", 0.5, 0, 0.3762]], "relaxed_in": "r²SCAN", "before_relaxation": {"source": "a guess, made by putting other elements into another crystal's structure, and relaxing or resizing it with learned potentials", "space_group": "Immm", "cell": {"a": 3.978, "b": 4.019, "c": 15.717}, "sites": [["Zr", "2a", 0, 0, 0], ["Pd", "4i", 0, 0, 0.2533], ["Pd", "4j", 0.5, 0, 0.1255], ["Pt", "2c", 0.5, 0.5, 0], ["Pt", "4j", 0.5, 0, 0.375]]}}, "values": {"formation_energy_eV_per_atom": -0.565, "energy_above_hull_meV_per_atom": 0, "cohesive_energy_eV_per_atom": 5.46, "band_gap_eV": 0.0, "states_at_fermi_level_per_eV_per_atom": 0.67, "unenhanced_sommerfeld_coefficient_mJ_per_K2_per_mol_of_atoms": 1.58, "density_g_per_cm3": 14.63, "volume_Å3_per_atom": 15.64, "magnetic_order": "none", "formation_energy_with_spin_orbit_eV_per_atom": -0.549, "band_gap_with_spin_orbit_eV": 0.0, "states_at_fermi_level_with_spin_orbit_per_eV_per_atom": 0.68, "dimensions_of_bonding": 3, "is_polar": false, "nearest_neighbours_Å": {"Pd–Pt": 2.77, "Pt–Pt": 2.77, "Pd–Pd": 2.78, "Zr–Pd": 2.79}, "neighbours": {"Zr": "4 Pd at 2.79 Å and 8 Pt (4 at 2.80 and 4 at 2.82 Å) [cuboctahedron]", "Pd1": "4 Pt (2 at 2.77 and 2 at 2.86 Å) and 8 Pd (2 at 2.78, 2 at 2.81 and 4 at 2.82 Å) [cuboctahedron]", "Pd2": "4 Pd (2 at 2.78 and 2 at 2.81 Å), 2 Zr at 2.79 Å and 6 Pt at 2.82 Å [cuboctahedron]", "Pt1": "4 Pt at 2.77 Å, 4 Zr at 2.82 Å and 4 Pd at 2.82 Å [cuboctahedron]", "Pt2": "8 Pd (2 at 2.77, 4 at 2.82 and 2 at 2.86 Å), 2 Pt at 2.77 Å and 2 Zr at 2.80 Å [cuboctahedron]"}, "shortest_distances_of_other_pairs_Å": {"Zr–Zr": 3.94}, "lowest_mixture_of_other_formulas": [{"formula": "ZrPd6Pt2", "space_group": "P4_2/mnm", "share_of_atoms": 0.643, "formation_energy_eV_per_atom": -0.483, "structure_is_by_analogy": true}, {"formula": "ZrPd2Pt5", "space_group": "I4/mmm", "share_of_atoms": 0.286, "formation_energy_eV_per_atom": -0.593, "structure_is_by_analogy": true}, {"formula": "ZrPt3", "space_group": "P6_3/mmc", "share_of_atoms": 0.071, "formation_energy_eV_per_atom": -1.119, "structure_is_from": "the Materials Project"}], "energy_above_that_mixture_meV_per_atom": -5}, "notes_on_the_results": {"notes": ["The relaxed crystal is itself among the listed phases, one built by analogy with a form of VPd₄Pt₃.", "No lower state came from starting with parallel or opposed spins."]}, "run_times": {"relaxation_and_ground_state": ["The learned potential PET-MAD, first guess at the structure, which DFT may not use (8 atoms): 14 s on 4 vCPUs (Intel Xeon).", "Our DFT code, r²SCAN single point, 11 runs (8 atoms): from 9 s (243 k-points, light settings) to 29 s (243 k-points, spin-polarised, light settings) on 4 vCPUs (AMD EPYC), summing to 3.0 min.", "Our DFT code, r²SCAN single point, 2 runs (16 atoms, spin-polarised, light settings): 18 s (200 k-points) and 19 s (160 k-points) on 16 vCPUs (AMD EPYC).", "Our DFT code, r²SCAN relaxation, 2 runs (8 atoms): 9 s (320 k-points, 5 steps) and 14 s (720 k-points, 4 steps) on 16 vCPUs (AMD EPYC).", "Our DFT code, r²SCAN single point with band energies (8 atoms, 392 k-points, bands at 296 k-points): 13 s on 16 vCPUs (AMD EPYC).", "Our DFT code, r²SCAN single point with density of states (8 atoms, 144 k-points, 1,152-point k-mesh for the density of states): 18 s on 4 vCPUs (AMD EPYC).", "Our DFT code, r²SCAN+SOC single point with density of states (8 atoms, 144 k-points, 1,152-point k-mesh for the density of states): 29 s on 16 vCPUs (AMD EPYC).", "Together these used 41 vCPU-minutes."]}}